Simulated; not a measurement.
{"formula": "BaO", "space_group": "Fm-3m", "property": "relaxed structure and ground state", "method": {"name": "HSEsol", "program": "dft", "in_general": "The crystal is relaxed with density functional theory in a plane-wave PAW code, using HSEsol, a hybrid of PBEsol with a quarter of exact exchange at short range, with spin. DFT starts from a learned potential's guess (PET-MAD or PET-OMat) where that lies near the starting structure, and from the starting structure too where the guess goes far. A few collinear magnetic orders are tried wherever a moment survives, and the relaxation keeps the starting symmetry unless such an order lowers it. All this is at 0 K, for perfectly ordered crystals, without zero-point energy, spin–orbit coupling, a Hubbard U or long-range dispersion forces. Here r²SCAN relaxes each crystal first and searches its magnetic orders. HSEsol then relaxes it again on a coarser k-mesh, and its energy is corrected to the usual mesh by the change that r²SCAN shows between the two. In HSE06, where we tested it, that leaves an error of about 2 meV per atom in an insulator, and up to 20 in a metal. Where both functionals give a crystal no moments and a gap of over 0.15 eV, and r²SCAN shows that the coarser mesh displaces its structure, that is corrected in the same way.", "caveats": ["HSEsol keeps HSE06's screening length, which HSE06's authors chose partly by its agreement with 13 solids' measured band gaps, and this crystal may have been among them."]}, "values": {"volume_Å3_per_atom": 20.51, "density_g_per_cm3": 6.21, "formation_energy_eV_per_atom": -2.644, "band_gap_eV": 3.08, "least_direct_gap_eV": 3.08, "magnetic_order": "none"}, "structure": {"cell": {"a": 5.474}, "sites": [["Ba", "4a", 0, 0, 0], ["O", "4b", 0.5, 0.5, 0.5]], "relaxed_in": "HSEsol", "starting_structure": "a measured one from the Crystallography Open Database", "before_relaxation": {"space_group": "Fm-3m", "cell": {"a": 5.523}, "sites": [["Ba", "4a", 0, 0, 0], ["O", "4b", 0.5, 0.5, 0.5]]}}, "measured": ["Measured at an unlisted temperature: a = 5.523 Å (Wyckoff, Crystal Structures, volume 1, 1963; COD 9008599). That cell is probably in the old kX units, and so may be 0.2% too short. The relaxed volume is 2.6% smaller."], "notes_on_the_results": {"notes": ["Relaxed BaO: space group Fm-3m, 2 atoms in the primitive cell, 20.51 Å³ per atom, 6.21 g/cm³", "Neighbours: Ba has 6 O at 2.74 Å [BaO₆ octahedron]. O has 6 Ba at 2.74 Å. The shortest Ba–Ba distance is 3.87 Å.", "Formation energy: −2.644 eV per atom, from bcc Ba (space group Im-3m) and O₂ molecules.", "Magnetism: no moments.", "r²SCAN had relaxed the crystal to 21.30 Å³ per atom.", "Band gap (HSEsol): 3.08 eV, direct, at X. On this structure r²SCAN's gap is 2.24 eV, and direct."]}, "run_times": {"this_calculation": ["The learned potential PET-MAD, first guess at the structure, which DFT may not use (2 atoms): 9 s on 4 vCPUs (AMD EPYC).", "r²SCAN single point, 4 runs (2 atoms): from 1 s (1,024 k-points) to 4 s (6×6×6 k-mesh, spin-polarised) on 4 vCPUs, summing to 9 s.", "r²SCAN relaxation (2 atoms, 6×6×6 k-mesh, 4 steps): 2 s on 4 vCPUs (Intel Xeon 6975P-C).", "HSEsol relaxation (2 atoms, 5×5×5 k-mesh, 5 steps): 11 s on 16 vCPUs (Intel Xeon).", "r²SCAN single point with band energies, 3 runs (2 atoms, 6×6×6 k-mesh): from 1 s (bands at 68 k-points) to 1 s (bands at 6 k-points) on 4 vCPUs (Intel Xeon), summing to 3 s.", "HSEsol single point (2 atoms, 6×6×6 k-mesh): 3 s on 16 vCPUs (Intel Xeon).", "Together these used 5.3 vCPU-minutes."]}}